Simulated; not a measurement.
{"formula": "Fe2NiAl", "space_group": "P4/mmm", "property": "Bader charges", "method": {"name": "r²SCAN, with Bader's analysis of the density", "program": "our DFT code", "known_error": "In our tests on over 100 crystals, our DFT code's and VASP's mean charges of an element differed by 0.01 e in the median, and by about 0.3 e at most, in perchlorates, where our DFT code's match a calculation with all the electrons."}, "notes": ["A Bader charge is not an oxidation state: in a salt it's usually smaller, and in an alloy it also counts how the atoms share the space.", "Our own script averages the atoms' charges, and gives any maximum of the density on a bond between two like atoms of a non-metal or metalloid to those atoms.", "Electrons between the atoms, as in an electride, count as an atom's unless the density has a maximum there.", "The remaining notes are on the crystal's structure and ground state.", "r²SCAN puts the magnetic metals Cr, Fe and Co too low in energy beside many of their compounds, so one that has been made can seem unstable, most of all where that element is among its competing phases.", "r²SCAN can give a metal moments that are too large, or that the real one lacks, and can choose the wrong order."], "caution": "The crystal's structure or ground state is in some doubt; see the notes after the results.", "structure": {"cell": {"a": 3.509, "c": 3.84}, "sites": [["Fe", "2e", 0, 0.5, 0.5], ["Ni", "1a", 0, 0, 0], ["Al", "1c", 0.5, 0.5, 0]], "relaxed_in": "r²SCAN", "starting_structure": "a calculated one from the Alexandria database"}, "values": {"mean_charges_e": {"Fe": -0.22, "Ni": -1.18, "Al": 1.62}, "mean_basin_volumes_Å3": {"Fe": 12.8, "Ni": 15.1, "Al": 6.7}}, "ground_state": {"method": "r²SCAN", "program": "our DFT code", "energy_above_hull_meV_per_atom": 82, "magnetic_order": "ferromagnetic"}, "notes_on_the_results": {"notes": ["The remaining notes are on the crystal's structure and ground state.", "Another structure of this formula, one from OQMD in space group F-43m, lies 33 meV per atom below the crystal."]}, "run_times": {"this_property": ["Our DFT code, r²SCAN single point with Bader charges (4 atoms, 4,312 k-points, spin-polarised): 93 s on 4 vCPUs (Intel Xeon)."]}}